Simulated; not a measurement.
{"formula": "InAsF6", "space_group": "R-3", "property": "point defect", "of": {"defect": "As vacancy"}, "method": {"name": "r²SCAN supercell at one k-point, searched from several starting structures in PBEsol, corrected for its size, and set against HSE06's band edges", "program": "VASP 6.6.1, with our DFT code for the band edges and the permittivity, and pydefect 0.10.1 for the correction"}, "notes": ["Charges from +1 to −3 were calculated, in a supercell of 64 atoms whose images lie 10.0 Å apart. There, at one mean-value k-point, away from Γ, VASP relaxed eight defect structures with PBEsol, and then, with r²SCAN, the best at each charge that the defect held. A relaxation stops, often at its first step in the second functional, once it is predicted to gain under 4 meV more in the first or 8 meV in the second, and that gain is counted. One that runs out of steps may have up to 50 meV left. The size correction (after Kumagai and Oba) uses a static permittivity of 14 to 29 by axis.", "The remaining notes are on the crystal's structure and ground state.", "The gap of a halide in r²SCAN is typically 25 to 35% too narrow, by our tests."], "caution": "Some of these results are doubtful; see the notes after them.", "values": {"stable_charges": null, "transition_levels": null, "formation_energy_with_fermi_level_at_valence_band_top_eV": null, "formation_energy_with_fermi_level_in_mid_gap_eV": null}, "structure": {"cell": {"a": 7.447, "c": 7.561}, "sites": [["In", "3a", 0, 0, 0], ["As", "3b", 0, 0, 0.5], ["F", "18f", 0.0593, 0.2128, 0.6344]], "relaxed_in": "r²SCAN", "starting_structure": "a calculated one from the Materials Project"}, "ground_state": {"method": "r²SCAN", "program": "our DFT code", "energy_above_hull_meV_per_atom": 279, "magnetic_order": "none"}, "notes_on_the_results": {"notes": ["The band edges are HSE06's, by our DFT code, 4.8 eV apart. Aligned by the mean electrostatic potential, HSE06's valence-band top lies 0.35 eV below r²SCAN's, and its conduction-band bottom 0.50 eV above r²SCAN's, whose gap is 3.94 eV with the supercell's settings. Unless it is said below, a deep level stays put while those edges move, so its depth changes by that edge's shift.", "The defect's levels aren't settled, since at a charge of −3 a run didn't finish or didn't settle, and at a charge of −1 the whole cell rearranged. Started from the same rearrangement, the perfect supercell gains nothing that matters in PBEsol, so the rearrangement is the defect's own, and reaches too far for this cell.", "These further numbers aren't settled. A state at a charge of −1 isn't counted, since the whole cell rearranged. r²SCAN has only that state, and so no level. The formation energy in mid-gap is then −2.11 eV, under the conditions of growth that favour the defect most."], "on_the_method": {"known_error": "This sort of defect wasn't checked systematically, but donors' levels deeper than 0.1 eV were 0.4 eV from measured ones on average, and anion vacancies' 0.6 eV; formation energies were 0.5 eV off for Schottky and Frenkel pairs, nearly all in halides, and a like calculation of neutral oxygen vacancies was 0.8 eV off."}}, "run_times": {"this_property": ["Our DFT code, r²SCAN single point, 2 runs (8 atoms): 5 s (81 k-points) and 8 s (320 k-points) on 4 vCPUs (AMD EPYC).", "Our DFT code, HSE06 single point with band energies (8 atoms, 54 k-points, bands at 2 k-points): 19 s on 16 vCPUs (AMD EPYC).", "Our DFT code, r²SCAN single point with band energies (8 atoms, 160 k-points, bands at 4 k-points): 5 s on 4 vCPUs (AMD EPYC).", "Our DFT code, r²SCAN DFPT Γ-point phonons, permittivity and Born charges with their ground state (8 atoms, 81 k-points, further k-points of its own for the field's response): 23 s on 16 vCPUs (AMD EPYC).", "pydefect, finite-size charge corrections, 12 runs: 2 to 4 s each on 4 vCPUs, summing to 29 s.", "Its runs, timed or not, include those on the perfect crystal, and any on an element, but not those behind its hull of competing phases."]}}